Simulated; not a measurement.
{"formula": "Fe2P2O7", "space_group": "C2/m", "property": "effective masses", "method": {"name": "r²SCAN+U without spin–orbit coupling or phonons, as the bare bands' conductivity masses, averaged over each edge's carriers at 300 K", "program": "The DFT code and BoltzTraP2 26.3.1"}, "notes": ["A carrier's mass is the harmonic mean over directions.", "The distance to the next band is the least at one k-point, among the states within 0.1 eV of the edge.", "The masses are averaged over magnetic domains.", "The moments are held in their order, which a real crystal may have lost at 300 K. Another order, even of nearly the same energy, can halve or double a heavy mass.", "Values are capped at 50 mₑ. A heavier mass is only rough, and the interpolation's noise can make it far too light.", "These masses can depend strongly on the U, and with the same U two codes differed by a quarter in one of our tests. Real carriers in such a crystal may hop as small polarons, which are left out.", "The remaining notes are on the crystal's structure and ground state.", "In our tests on oxides, the gap in r²SCAN with a U missed measured ones by 0.5 eV on average, and was about as often too wide as too narrow.", "r²SCAN+U can choose the wrong magnetic order, or give one to a crystal that really has none."], "caution": "Some of these results are doubtful; see the notes after them.", "structure": {"cell": {"a": 8.571, "b": 7.539, "c": 7.37, "beta": 123.47}, "sites": [["Fe", "4g", 0, 0.2135, 0], ["P", "4i", 0.1592, 0, 0.7491], ["O", "2c", 0, 0, 0.5], ["O", "4i", 0.0601, 0, 0.8708], ["O", "8j", 0.2314, 0.3309, 0.2082]], "relaxed_in": "r²SCAN+U (U = 2.5 eV on Fe)", "starting_structure": "a calculated one from the Alexandria database"}, "values": {"electron_mass_mₑ": 1.5, "electron_masses_by_direction_mₑ": {"at 11° from a": 1.3, "along b": 1.6, "at 11° from the normal to the ab plane": 1.6}, "electron_density_of_states_mass_mₑ": 1.3, "effective_density_of_conduction_states_at_300_K_per_cm3": 3.6e+19, "distance_to_the_next_conduction_band_of_its_spin_eV": 0.26, "hole_mass_mₑ": "over 50", "hole_masses_by_direction_mₑ": {"at 12° from a": "over 50", "along b": "over 50", "at 12° from the normal to the ab plane": "over 50"}, "hole_density_of_states_mass_mₑ": 25, "effective_density_of_valence_states_at_300_K_per_cm3": 3.1e+21, "distance_to_the_next_valence_band_of_its_spin_eV": 0.31}, "ground_state": {"method": "r²SCAN+U", "program": "dft", "energy_above_hull_meV_per_atom": 84, "magnetic_order": "antiferromagnetic"}, "notes_on_the_results": {"notes": ["Holes: 260 mₑ at 12° from a, 340 along b and 790 at 12° from the normal to the ab plane, with a harmonic mean of 370. Their density-of-states mass, with all bands and valleys, is 25.0 mₑ. At the edge's own wavevector, the next band of its spin lies 0.31 eV lower. Among the states within 0.1 eV of the edge, that vertical distance is no smaller.", "The magnetic cell is twice as large as the crystal's primitive cell. That folds the bands, so the next band can be the same one, brought from another wavevector.", "The remaining notes are on the crystal's structure and ground state.", "The crystal lies 84 meV per atom above another structure of this formula, a measured one (COD 4000291) in space group P2_1/c."], "on_the_method": {"known_error": "We have no test on magnets or on bands as narrow as its holes', whose masses depend strongly on the functional and the U, and whose real carriers often hop as small polarons."}}, "run_times": {"this_property": ["r²SCAN+U single point with band energies, 6 runs (22 atoms, 126 k-points, spin-polarised): from 22 s (bands at 1 k-point) to 93 s (bands at 320 k-points) on 16 vCPUs, summing to 5.1 min.", "BoltzTraP2, band interpolation and Boltzmann transport (22 atoms, 8 bands, 275 irreducible k-points): 5 s on 4 vCPUs (Intel Xeon).", "Together these used 82 vCPU-minutes."]}}